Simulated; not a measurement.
{"formula": "RbLiCrO4", "space_group": "P31c", "property": "piezoelectric response", "method": {"name": "r²SCAN, from the Berry phases and stresses of strained cells, the Born charges and the vibrations at Γ, at 0 K", "program": "dft", "known_error": "In our tests of r²SCAN on three crystals like wurtzite, d₃₃ was 2 to 20% from the measured one, and a soft crystal's coefficients, or those whose electrons' and atoms' parts largely cancel, can be much further off."}, "notes": ["The coefficients are the independent ones of one domain, in Voigt's notation, with x along a and y in the plane of a and b. e is for a held strain, and d for a free crystal. Both change sign in the inverted crystal.", "The remaining notes are on the crystal's structure and ground state.", "In a chromate or an alkali metal's vanadate, the gap in r²SCAN can be too wide, as four were by 15 to 23% in our tests."], "values": {"largest_longitudinal_e_C_per_m2": 0.23, "largest_longitudinal_d_pC_per_N": 6.5, "largest_shear_d_pC_per_N": 11.9, "size_of_hydrostatic_d_pC_per_N": 2.5, "largest_longitudinal_g_mV_m_per_N": 125, "largest_thickness_coupling_k2_percent": 1.5, "largest_shear_thickness_coupling_k2_percent": 4.2, "largest_clamped_film_e31f_C_per_m2": 0.24, "largest_harvesting_figure_GPa": 1.2, "e_C_per_m2": {"e11": 0.12, "e15": 0.08, "e31": 0.16, "e33": -0.23}, "d_pC_per_N": {"d11": 5.6, "d15": 2.1, "d31": 4.5, "d33": -6.4}, "elastic_constants_GPa": {"C11": 44.4, "C12": 25.1, "C13": 22.8, "C33": 68.0, "C44": 20.9, "C15": 3.6}}, "structure": {"cell": {"a": 5.365, "c": 9.187}, "sites": [["Rb", "2a", 0, 0, 0], ["Li", "2b", "1/3", "2/3", 0.1849], ["Cr", "2b", "1/3", "2/3", 0.7966], ["O", "2b", "1/3", "2/3", 0.9753], ["O", "6c", 0.0371, 0.3841, 0.7397]], "relaxed_in": "r²SCAN", "starting_structure": "a calculated one from the Materials Project"}, "ground_state": {"method": "r²SCAN", "program": "dft", "energy_above_hull_meV_per_atom": 0, "magnetic_order": "none"}, "notes_on_the_results": {"notes": ["The longitudinal e is largest in size along c, at −0.23 C/m². Of that, −0.39 comes from the electrons with the atoms held, and +0.16 from the atoms' shifts, to which the vibration at 929 cm⁻¹ (92% O, by kinetic energy) gives +0.32.", "A plate's most nearly longitudinal thickness vibration has a coupling k² of up to 1.5%, with the plate's normal along c. Along it, the static permittivity with the cell held is 5.7, and the stiffness against stretching is 68 GPa. A shear thickness vibration's k² is up to 4.2%, with the normal along (x, y, z) = (0.64, 0.00, 0.77). Its motion is along (x, y, z) = (0.81, 0.00, −0.59), with an e of 0.20 C/m² in size and a stiffness at zero field of 17.4 GPa. The static permittivity along that normal is 5.7.", "In a film that its substrate holds in the plane, the transverse coefficient e₃₁,f, which is the charge on its faces for a stretch in the plane, is up to 0.24 C/m² in size, with the film's normal along (x, y, z) = (−0.08, 0.00, 1.00). With that normal, e₃₁,f is +0.24 C/m² for a stretch along (x, y, z) = (0.00, 1.00, 0.00), against +0.23 for one across that. Of the +0.24, +0.28 comes from the electrons with the atoms held, and −0.04 from the atoms' shifts. The harvesting figure e₃₁,f²/ε is up to 1.2 GPa, with the normal along (x, y, z) = (−0.08, 0.00, 1.00), where the film's relative permittivity is 5.8.", "In size, the largest longitudinal d is 6.5 pC/N, along (x, y, z) = (0.97, 0.00, 0.25). The largest voltage coefficient g of a plate with electrodes on its faces, which is d over the free crystal's permittivity, both along its normal, is 125 mV m/N, along (x, y, z) = (0.97, 0.00, 0.25). The largest shear coefficient of any cut is 11.9 pC/N in size, with the field along (x, y, z) = (0.63, 0.00, 0.77), and the shear in a plane that contains the field. The hydrostatic coefficient, which is the polarisation that an equal pressure on all sides gives, is 2.5 pC/N in size. For a field along the polar axis, in whichever sense gives the larger result, the least of the three principal strain coefficients is −4.5 pC/N."]}, "run_times": {"this_property": ["r²SCAN DFPT Γ-point phonons, permittivity and Born charges with their ground state (14 atoms, 48 k-points, further k-points of its own for the field's response): 29 s on 16 vCPUs (AMD EPYC).", "r²SCAN single point with Berry-phase polarisation, 5 runs (14 atoms, 75 k-points): 8 to 16 s each on 4 vCPUs (AMD EPYC), summing to 63 s.", "Together these used 12 vCPU-minutes."]}}